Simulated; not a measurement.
{"material": "amorphous Hf₄₂La₃₁Zr₁₆Ti₁₁ oxide", "family": "amorphous high-κ oxides", "design": {"base": "Hf", "second": "La", "second_percent": 31, "third": "Ti", "third_percent": 11, "fourth": "Zr", "fourth_percent": 16, "nitrogen": 0}, "nominal_atomic_percent": {"Hf": 14.76, "La": 10.9, "O": 64.85, "Ti": 3.87, "Zr": 5.62}, "method": "One cell of this glass, which learned potentials quenched from the melt and DFT then relaxed. One cell's values scatter about the glass's. Springs kept the hot anions from pairing. So fast a quench leaves more disorder than a real glass has, and the composition may really crystallise or unmix. VASP then calculated the cells in r²SCAN+rVV10 at one k-point, without spin. A cell counts as relaxed if no force is over 0.15 eV/Å. A learned potential proposes how the ions follow a strain or a field, and directions in which it slides are pinned. That can leave one cell's modulus a fifth too high. The moduli are Voigt's averages, an upper bound. Neighbours are counted within 1.32 times the cation's usual distance to its three nearest anions, and their means are over the cations. The mean bond length averages each kind of bond's median. The formation energy is from the elements' crystals and molecules, whose runs had their own cutoff and k-meshes, with no correction. The electrons' responses are plain r²SCAN's. The spectrum is of independent electrons on a finer mesh, with the empty bands raised by HSE06's shift. Tauc's line is fitted where α is 30,000 to 200,000 per cm, and no gap is given where it ends well below the cells' lowest transitions. The index is at 633 nm, from ε∞ in a finite field, with that spectrum's dispersion.", "check_against_measurements": {"summary": "Against measurements on dense films and bulk glasses of oxides and oxynitrides, this method's mean error, and its root-mean-square error in a change, were: density 1% low and 5% (45 cases); Young's modulus 18% low and 21% (29 cases); index 1% high and 3% (34 cases); dielectric constant κ 3% low and 37% (76 cases); Tauc gap 13% low and 23% (31 cases, and 1 with no value). Over amorphous materials of all sorts, they were 1% high and 2% for 50 bond lengths, and 1% high and 13% for 53 coordination numbers. No formation energy or thermal conductivity was compared.", "properties": {"density": {"bar": "met", "least_change_taken_as_resolved": "12%"}, "Young's modulus": {"bar": "missed, with an error in a change of 21% (23% among films), against a bar of 11% and 64% for predicting no change", "least_change_taken_as_resolved": "26%"}, "refractive index": {"bar": "missed, with an error in a change of 4.1% among films, against a bar of 3.5% and 19% for predicting no change", "least_change_taken_as_resolved": "7%"}, "dielectric constant κ": {"bar": "missed, with an error in a change of 37% (45% among films), against a bar of 15% and 90% for predicting no change", "least_change_taken_as_resolved": "57%"}, "Tauc gap": {"bar": "missed, with an error in a change of 23%, against a bar of 9% and 39% for predicting no change", "least_change_taken_as_resolved": "26%"}, "mean bond length": {"bar": "missed, with an error in a change of 2.7% among films, against a bar of 2% and 22% for predicting no change", "least_change_taken_as_resolved": "4%"}, "mean coordination number": {"bar": "missed, with an error in a change of 13% (15% among films), against a bar of 10% and 69% for predicting no change", "least_change_taken_as_resolved": "17%"}}}, "known_limit": "In the comparison with measurements, five of nine films with much La or Zr had a calculated κ of 1.6 to 1.8 times the measured one, though two of LaLuO₃ had a third too little. So a rise in κ that comes from adding either may not be real.", "atoms_in_the_cell": {"Hf": 15, "La": 10, "O": 65, "Ti": 4, "Zr": 6}, "density_g_per_cm3": 7.197, "youngs_modulus_gpa": 129.446, "mean_coordination": 6.486, "mean_bond_length_angstrom": 2.22, "formation_energy_ev_per_atom": -3.708, "static_dielectric_constant": 20.746, "refractive_index": 2.113, "tauc_gap_ev": 4.567, "bulk_modulus_gpa": 107.846, "shear_modulus_gpa": 49.789, "electronic_dielectric_constant": 4.32, "hse06_gap_between_levels_at_gamma_ev": 4.405, "failures": [], "structure_from_the_learned_potential": {"cubic_cell_side_angstrom": 11.055, "positions_angstrom": {"Hf": [[3.733, 8.783, 1.24], [8.431, 7.339, 3.23], [2.986, 0.846, 0.995], [10.13, 6.919, 10.846], [1.206, 6.297, 8.525], [5.969, 1.075, 8.262], [5.619, 3.224, 0.365], [2.672, 7.062, 5.51], [5.61, 1.387, 3.056], [6.251, 6.995, 10.847], [3.396, 1.705, 6.246], [9.61, 9.703, 1.336], [0.898, 10.469, 9.972], [6.325, 6.819, 6.537], [0.749, 0.122, 3.068]], "La": [[5.316, 6.158, 3.137], [0.079, 2.877, 0.409], [6.519, 3.4, 5.811], [0.499, 10.564, 6.551], [4.179, 9.006, 8.237], [2.319, 3.728, 3.567], [4.317, 4.835, 8.5], [7.433, 10.057, 5.161], [8.228, 4.628, 9.077], [8.036, 9.115, 8.66]], "O": [[1.679, 9.725, 8.378], [4.355, 8.4, 3.102], [0.767, 5.881, 10.486], [4.782, 2.673, 7.456], [1.972, 7.479, 1.505], [10.169, 2.98, 8.832], [10.335, 0.405, 4.379], [8.294, 9.351, 2.855], [10.301, 0.128, 8.832], [8.213, 7.245, 10.302], [4.734, 10.865, 1.628], [6.441, 5.014, 7.592], [2.938, 6.744, 9.418], [10.016, 7.482, 1.757], [2.822, 10.022, 10.876], [4.506, 2.37, 4.57], [6.037, 5.39, 5.098], [6.024, 10.358, 9.262], [6.241, 3.917, 2.237], [2.219, 0.363, 4.808], [5.363, 10.815, 4.261], [2.421, 3.494, 5.937], [2.502, 10.321, 2.37], [0.009, 9.333, 2.849], [3.784, 4.138, 10.752], [8.735, 3.836, 5.239], [6.801, 1.32, 1.475], [10.668, 0.327, 1.304], [9.519, 2.861, 2.348], [4.201, 6.661, 6.823], [6.969, 7.655, 4.564], [0.129, 3.396, 4.679], [1.6, 1.758, 2.205], [3.44, 8.932, 5.963], [9.013, 5.359, 3.266], [8.276, 6.848, 7.243], [1.621, 1.484, 7.277], [4.204, 2.317, 1.732], [7.733, 0.223, 7.416], [10.048, 1.741, 6.51], [1.617, 1.26, 10.58], [9.532, 5.012, 0.246], [1.686, 4.438, 8.249], [10.774, 8.986, 10.785], [5.383, 1.547, 10.221], [9.668, 9.085, 6.743], [0.666, 5.901, 3.762], [7.395, 1.543, 4.276], [4.35, 6.734, 0.868], [10.373, 7.055, 8.729], [5.575, 8.867, 0.347], [6.36, 8.871, 6.824], [7.661, 3.264, 11.029], [8.16, 10.159, 11.038], [7.542, 2.529, 8.196], [10.602, 5.217, 6.585], [5.873, 7.417, 8.932], [9.769, 7.129, 4.862], [3.298, 5.755, 4.144], [1.109, 7.294, 6.741], [1.592, 4.369, 1.423], [4.494, 0.194, 7.158], [6.083, 5.041, 10.383], [1.845, 8.363, 4.17], [7.264, 6.506, 1.712]], "Ti": [[0.778, 7.571, 2.89], [10.215, 5.103, 4.72], [9.956, 7.271, 6.728], [9.234, 1.524, 8.092]], "Zr": [[8.216, 4.301, 1.655], [0.626, 3.259, 6.912], [2.614, 5.675, 0.319], [3.586, 9.874, 4.242], [6.291, 10.861, 0.221], [9.361, 2.196, 4.266]]}}, "structure_relaxed_by_dft": {"cubic_cell_side_angstrom": 11.048, "positions_angstrom": {"Hf": [[3.747, 8.807, 1.253], [8.446, 7.328, 3.225], [2.983, 0.86, 0.982], [10.123, 6.907, 10.836], [1.213, 6.311, 8.538], [5.951, 1.064, 8.244], [5.618, 3.229, 0.366], [2.628, 7.022, 5.477], [5.605, 1.372, 3.06], [6.241, 6.981, 10.834], [3.37, 1.718, 6.263], [9.626, 9.688, 1.324], [0.891, 10.469, 9.981], [6.308, 6.8, 6.524], [0.766, 0.128, 3.074]], "La": [[5.331, 6.197, 3.138], [0.087, 2.888, 0.409], [6.509, 3.386, 5.811], [0.482, 10.567, 6.568], [4.166, 8.982, 8.229], [2.345, 3.702, 3.572], [4.308, 4.82, 8.493], [7.448, 10.043, 5.152], [8.228, 4.645, 9.051], [8.018, 9.094, 8.649]], "O": [[1.653, 9.692, 8.386], [4.352, 8.405, 3.113], [0.785, 5.909, 10.499], [4.767, 2.668, 7.457], [1.993, 7.501, 1.515], [10.167, 2.984, 8.809], [10.315, 0.39, 4.369], [8.325, 9.34, 2.864], [10.298, 0.134, 8.827], [8.199, 7.222, 10.294], [4.733, 10.856, 1.603], [6.43, 5.01, 7.578], [2.954, 6.751, 9.42], [10.025, 7.486, 1.754], [2.797, 10.017, 10.881], [4.478, 2.341, 4.567], [6.037, 5.367, 5.087], [6.008, 10.349, 9.249], [6.234, 3.951, 2.221], [2.192, 0.358, 4.823], [5.373, 10.779, 4.232], [2.409, 3.514, 5.958], [2.521, 10.334, 2.381], [0.032, 9.33, 2.85], [3.777, 4.146, 10.752], [8.713, 3.849, 5.206], [6.777, 1.347, 1.458], [10.718, 0.297, 1.263], [9.506, 2.831, 2.337], [4.18, 6.631, 6.786], [6.97, 7.631, 4.551], [0.126, 3.401, 4.672], [1.598, 1.767, 2.198], [3.405, 8.886, 5.974], [9.08, 5.36, 3.227], [8.25, 6.846, 7.261], [1.608, 1.49, 7.289], [4.199, 2.32, 1.736], [7.721, 0.22, 7.398], [10.024, 1.749, 6.498], [1.627, 1.282, 10.556], [9.545, 4.996, 0.239], [1.675, 4.449, 8.261], [10.76, 8.966, 10.758], [5.387, 1.557, 10.197], [9.654, 9.068, 6.745], [0.719, 5.946, 3.853], [7.383, 1.546, 4.264], [4.37, 6.743, 0.877], [10.345, 7.008, 8.733], [5.591, 8.862, 0.344], [6.344, 8.856, 6.807], [7.659, 3.277, 11.017], [8.167, 10.16, 11.034], [7.526, 2.522, 8.188], [10.556, 5.187, 6.602], [5.855, 7.402, 8.922], [9.735, 7.097, 4.885], [3.32, 5.741, 4.109], [1.077, 7.267, 6.733], [1.594, 4.4, 1.444], [4.475, 0.188, 7.129], [6.078, 5.031, 10.35], [1.857, 8.375, 4.163], [7.28, 6.5, 1.709]], "Ti": [[0.788, 7.574, 2.885], [10.218, 5.103, 4.722], [9.94, 7.251, 6.745], [9.215, 1.525, 8.083]], "Zr": [[8.216, 4.3, 1.651], [0.601, 3.274, 6.927], [2.629, 5.698, 0.334], [3.574, 9.862, 4.281], [6.294, 10.861, 0.207], [9.359, 2.191, 4.265]]}}, "run_times": ["melt and quench on the learned potential PET-MAD-S 1.6 (with VASP's single points, to correct its pressure), 6 runs (97 to 102 atoms): 6,234 to 20,301 s each on 4 vCPUs (AMD EPYC).", "r²SCAN+rVV10 relaxation in VASP, 6 runs (97 to 102 atoms): 545 to 3,494 s each on 16 vCPUs (AMD EPYC).", "r²SCAN response to a field in VASP, 4 runs (97 to 102 atoms): 1,586 to 4,214 s each on 16 vCPUs (AMD EPYC, Intel Xeon).", "r²SCAN+rVV10 force constants in VASP, 4 runs (97 to 102 atoms): 858 to 2,278 s each on 16 vCPUs (AMD EPYC).", "r²SCAN+rVV10 elastic constants in VASP, 6 runs (97 to 102 atoms): 855 to 3,975 s each on 16 vCPUs (AMD EPYC, Intel Xeon).", "HSE06 levels in VASP, 4 runs (97 to 102 atoms): 470 to 633 s each on 16 vCPUs (AMD EPYC, Intel Xeon).", "r²SCAN optical spectrum in VASP, 4 runs (97 to 102 atoms): 858 to 1,426 s each on 16 vCPUs (AMD EPYC, Intel Xeon)."]}